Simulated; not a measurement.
{"formula": "MoNi6Rh", "space_group": "Fmmm", "property": "Bader charges", "method": {"name": "r²SCAN, with Bader's analysis of the density", "program": "our DFT code", "known_error": "In our tests on over 100 crystals, our DFT code's and VASP's mean charges of an element differed by 0.01 e in the median, and by about 0.3 e at most, in perchlorates, where our DFT code's match a calculation with all the electrons."}, "notes": ["A Bader charge is not an oxidation state: in a salt it's usually smaller, and in an alloy it also counts how the atoms share the space.", "Our own script averages the atoms' charges, and gives any maximum of the density on a bond between two like atoms of a non-metal or metalloid to those atoms.", "Electrons between the atoms, as in an electride, count as an atom's unless the density has a maximum there."], "caution": "The crystal's structure or ground state is in some doubt; see the notes after the results.", "values": {"mean_charges_e": {"Mo": 0.83, "Ni": -0.07, "Rh": -0.41}, "mean_basin_volumes_Å3": {"Mo": 12.6, "Ni": 10.8, "Rh": 14.3}}, "structure": {"cell": {"a": 5.109, "b": 7.113, "c": 10.092}, "sites": [["Mo", "4a", 0, 0, 0], ["Ni", "8i", 0, 0, 0.2484], ["Ni", "16j", 0.25, 0.25, 0.1289], ["Rh", "4b", 0, 0, 0.5]], "relaxed_in": "r²SCAN", "starting_structure": "a calculated one from the Alexandria database"}, "ground_state": {"method": "r²SCAN", "program": "our DFT code", "energy_above_hull_meV_per_atom": 88, "magnetic_order": "antiferromagnetic", "kind_of_order_is_decided_in_this_method": false}, "notes_on_the_results": {"notes": ["The remaining notes are on the crystal's structure and ground state.", "The magnetic order is undecided, since the lowest states are too close to rank with confidence. Only some starts reach its moments, and DFT often gives such a metal moments that the real one lacks, so this one's may not be real."]}, "run_times": {"this_property": ["Our DFT code, r²SCAN single point with Bader charges (16 atoms, 512 k-points, spin-polarised): 74 s on 16 vCPUs (AMD EPYC)."]}}